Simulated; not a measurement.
{"formula": "ScAu", "space_group": "Pm-3m", "property": "relaxed structure and ground state", "method": {"name": "vdW-DF-cx", "program": "VASP 6.6.1", "in_general": "The crystal is relaxed with density functional theory in VASP, a plane-wave PAW code, using vdW-DF-cx, a nonlocal van der Waals functional, with spin. DFT starts from a learned potential's guess (PET-MAD or PET-OMat) where that lies near the starting structure, and from the starting structure too where the guess goes far. A few collinear magnetic orders are tried wherever a moment survives, and the relaxation keeps the starting symmetry unless such an order lowers it. All this is at 0 K, for perfectly ordered crystals, without zero-point energy, spin–orbit coupling or a Hubbard U. VASP gives the energies, forces and stresses, and our own optimiser moves the atoms and the cell, with the stress corrected for the finite cutoff."}, "structure": {"cell": {"a": 3.359}, "sites": [["Sc", "1a", 0, 0, 0], ["Au", "1b", 0.5, 0.5, 0.5]], "relaxed_in": "vdW-DF-cx", "starting_structure": "a measured one from the Crystallography Open Database", "before_relaxation": {"space_group": "Pm-3m", "cell": {"a": 3.37}, "sites": [["Sc", "1a", 0, 0, 0], ["Au", "1b", 0.5, 0.5, 0.5]]}}, "values": {"volume_Å3_per_atom": 18.95, "density_g_per_cm3": 10.6, "formation_energy_eV_per_atom": -0.841, "band_gap_eV": 0.0, "magnetic_order": "none"}, "measured": ["Measured at an unlisted temperature: a = 3.370 Å (Transactions of the Metallurgical Society of AIME 224, 1082, 1962; COD 1510291). The relaxed volume is 1.0% smaller."], "notes_on_the_results": {"notes": ["Relaxed ScAu: space group Pm-3m, 2 atoms in the primitive cell, 18.95 Å³ per atom, 10.60 g/cm³", "Neighbours: Sc has 8 Au at 2.91 Å and 6 Sc at 3.36 Å. Au has 8 Sc at 2.91 Å and 6 Au at 3.36 Å.", "Formation energy: −0.841 eV per atom, from hcp Sc (space group P6_3/mmc) and fcc Au (space group Fm-3m).", "Magnetism: no moments. No lower state came from starting with parallel or opposed spins.", "Band gap (vdW-DF-cx): none, so it is a metal. The density of states at the Fermi level, averaged over about 0.1 eV, is 0.73 per eV per atom."]}, "run_times": {"this_calculation": ["VASP, vdW-DF-cx single point, 7 runs (light settings): from 14 s (2 atoms, 1,024 k-points) to 50 s (4 atoms, 512 k-points, spin-polarised) on 16 vCPUs, summing to 3.3 min.", "The learned potential PET-OMat, finite-difference Hessian to precondition DFT's relaxation, 2 runs (2 atoms): 9 to 11 s each on 4 vCPUs (AMD EPYC).", "VASP, vdW-DF-cx relaxation, 2 runs (2 atoms, 3 steps): 31 s (1,372 k-points) and 51 s (2,916 k-points) on 16 vCPUs (AMD EPYC).", "VASP, vdW-DF-cx single point with band energies (2 atoms, 1,024 k-points, bands at 118 k-points): 21 s on 16 vCPUs (AMD EPYC).", "Together these used 81 vCPU-minutes."]}}